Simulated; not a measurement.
{"formula": "Ti3Nb3Ge2Si", "space_group": "P-62m", "property": "relaxed structure and formation energy", "method": {"name": "r²SCAN", "program": "dft", "known_error": "On alloys and other crystals with few anions or none in our tests, it missed measured formation enthalpies by 0.05 eV per atom and volumes by 1.5% on average. Its competing phases and elements may have used any of our builds. Put on one zero, their energies agreed within 0.13 meV per atom in nine of ten, but about one magnetic run in fifty ended in another state."}, "notes": ["A learned potential took the relaxation's first steps, and DFT finished it. No distortion of lower symmetry was looked for, except any that an order of spins or orbitals brings, so the crystal may be unstable against one.", "The hull is built from a list of measured and predicted phases of these elements, in the same method. Most of those were relaxed by a learned potential and then loosely by DFT, which in a few left the potential's cell as it was.", "In our tests the cohesive energies of 22 transition metals missed by 0.4 eV per atom on average, and a compound carries its elements' errors in proportion.", "The states at the Fermi level are averaged over about 0.1 eV.", "Our list of phases has no other structure of this formula, so none was compared."], "values": {"formation_energy_eV_per_atom": -0.661, "energy_above_hull_meV_per_atom": 6, "cohesive_energy_eV_per_atom": 5.75, "band_gap_eV": 0.0, "states_at_fermi_level_per_eV_per_atom": 0.53, "unenhanced_sommerfeld_coefficient_mJ_per_K2_per_mol_of_atoms": 1.26, "density_g_per_cm3": 6.77, "volume_Å3_per_atom": 16.23, "magnetic_order": "none", "dimensions_of_bonding": 3, "is_polar": false, "nearest_neighbours_Å": {"Ti–Si": 2.48, "Ti–Ge": 2.61, "Nb–Ge": 2.74}, "neighbours": {"Ti": "2 Si at 2.48 Å, 2 Ge at 2.61 Å, 6 Nb (2 at 2.94 and 4 at 3.04 Å) and 2 Ti at 2.95 Å", "Nb": "4 Ge at 2.74 Å, 1 Si at 2.81 Å, 6 Ti (2 at 2.94 and 4 at 3.04 Å) and 6 Nb (4 at 3.58 and 2 at 3.61 Å)", "Ge": "3 Ti at 2.61 Å and 6 Nb at 2.74 Å", "Si": "6 Ti at 2.48 Å and 3 Nb at 2.81 Å"}, "shortest_distances_of_other_pairs_Å": {"Ge–Ge": 3.61, "Si–Si": 3.61}, "lowest_mixture_of_other_formulas": [{"formula": "TiNbGe", "space_group": "P-62m", "share_of_atoms": 0.333, "formation_energy_eV_per_atom": -0.622, "structure_is_from": "OQMD"}, {"formula": "Ti5Ge3", "space_group": "P6_3/mcm", "share_of_atoms": 0.296, "formation_energy_eV_per_atom": -0.75, "structure_is_from": "the Materials Project"}, {"formula": "TiNb4Si3", "space_group": "I4/mcm", "share_of_atoms": 0.296, "formation_energy_eV_per_atom": -0.801, "structure_is_from": "our own calculations"}, {"formula": "Nb", "share_of_atoms": 0.074}], "energy_above_that_mixture_meV_per_atom": 6}, "structure": {"cell": {"a": 6.837, "c": 3.609}, "sites": [["Ti", "3f", 0.2494, 0, 0], ["Nb", "3g", 0.5891, 0, 0.5], ["Ge", "2c", "1/3", "2/3", 0], ["Si", "1b", 0, 0, 0.5]], "relaxed_in": "r²SCAN", "before_relaxation": {"source": "a calculated one from the Open Quantum Materials Database", "space_group": "P-62m", "cell": {"a": 6.866, "c": 3.608}, "sites": [["Ti", "3f", 0.2499, 0, 0], ["Nb", "3g", 0.5894, 0, 0.5], ["Ge", "2c", "1/3", "2/3", 0], ["Si", "1b", 0, 0, 0.5]]}}, "notes_on_the_results": {"notes": ["The formation energy is relative to ω-Ti (lower in r²SCAN than its usual form), bcc Nb, diamond Ge and diamond Si.", "The relaxed crystal is itself among the listed phases, one from OQMD.", "No lower state came from starting with parallel or opposed spins."]}, "run_times": {"relaxation_and_ground_state": ["The learned potential PET-MAD, first guess at the structure, which DFT may not use (9 atoms): 17 s on 4 vCPUs (AMD EPYC).", "r²SCAN single point, 9 runs: from 10 s (9 atoms, 360 k-points, light settings) to 24 s (18 atoms, 5×5×5 k-mesh, spin-polarised, light settings) on 4 vCPUs (AMD EPYC), summing to 2.5 min.", "r²SCAN single point, 3 runs (18 atoms, 180 k-points, spin-polarised, light settings): 23 to 35 s each on 16 vCPUs (AMD EPYC), summing to 87 s.", "r²SCAN relaxation (9 atoms, 396 k-points, 8 steps): 30 s on 4 vCPUs (AMD EPYC).", "r²SCAN single point with band energies (9 atoms, 396 k-points, bands at 148 k-points): 10 s on 16 vCPUs (AMD EPYC).", "Together these used 39 vCPU-minutes."]}}